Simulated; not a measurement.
{"formula": "Ti4Ni2As3", "space_group": "Amm2", "property": "orbital make-up of the electronic states", "method": {"name": "r²SCAN, with Löwdin's projections of the states", "program": "our DFT code", "known_error": "In our tests on 61 crystals, our DFT code and VASP agreed within 0.05 eV on a centre and 1 point on a share nine times in ten, but another choice of orbitals often changes a share by 10 to 60% of itself, and typically moves a centre by 0.1 eV, or by 0.3 for an early metal's d and 0.7 for a metal's p."}, "notes": ["Our DFT code projects the states on free atoms' orbitals, made orthogonal by Löwdin's method, and our own script averages over energy, so counts and shares are approximate.", "A shell's centre is the mean energy of the middle 80% of its filled states, over all its element's atoms, and its marks are the means around their 10% and 90% points. Its count includes its share of the bonds, so a formally empty shell has one too.", "Energies are from the Fermi level, and states are counted down to −12 eV, or −17 for Ti 3d, As 4s and As 4p. A shell may have gaps between its marks, so its centre is a mean and needn't be a level. Weight in a distant band can pull a mark far out, and the centre too.", "Densities of states are of both spins, and are converged to about 5%, except beside narrow peaks and in dips. Those at the Fermi level are averaged over about 0.1 eV, so beside a steep edge they take in its tail.", "The rest of the states lies in shells that aren't named, such as most elements' outer s, or in no orbital, as between the atoms. Most metals' empty p shells aren't projected on, so their neighbours' counts and shares take in part of that weight."], "structure": {"cell": {"a": 3.554, "b": 11.186, "c": 6.508}, "sites": [["Ti", "2a", 0, 0, 0], ["Ti", "2b", 0.5, 0, 0.3401], ["Ti", "4d", 0, 0.2026, 0.3781], ["Ni", "4e", 0.5, 0.1304, 0.7108], ["As", "2a", 0, 0, 0.6112], ["As", "4e", 0.5, 0.1688, 0.0772]], "relaxed_in": "r²SCAN", "starting_structure": "a calculated one, made by putting other elements into a structure from the Materials Project or the Crystallography Open Database and relaxing it with the learned potential PET-OMat"}, "values": {"filled_shells": {"Ti 3d": {"electrons_per_atom": 3.1, "centre_eV": -2.0, "lower_mark_eV": -5.8, "upper_mark_eV": -0.3}, "Ni 3d": {"electrons_per_atom": 8.9, "centre_eV": -2.31, "lower_mark_eV": -4.2, "upper_mark_eV": -1.0}, "As 4s": {"electrons_per_atom": 1.5, "centre_eV": -12.51, "lower_mark_eV": -13.3, "upper_mark_eV": -10.2}, "As 4p": {"electrons_per_atom": 3.9, "centre_eV": -4.75, "lower_mark_eV": -6.6, "upper_mark_eV": -2.4}}, "states_at_the_fermi_level_per_eV_per_atom": 0.57, "mean_states_per_eV_per_atom_in_ranges_from_the_fermi_level": {"−1.5 to 0 eV": 0.72, "−0.3 to 0 eV": 0.52, "0 to 0.3 eV": 0.52, "0 to 1.5 eV": 0.72}, "shares_at_the_fermi_level_percent": {"Ti 3d": 72, "Ni 3d": 18, "As 4p": 4, "the rest": 6}, "states_at_the_fermi_level_per_eV_per_atom_of_its_element": {"Ti 3d": 0.92, "Ni 3d": 0.47, "As 4s": 0.007, "As 4p": 0.061}}, "ground_state": {"method": "r²SCAN", "program": "our DFT code", "energy_above_hull_meV_per_atom": 23, "magnetic_order": "none"}, "notes_on_the_results": {"notes": ["Within 1.5 eV of the Fermi level the density of states, per eV and atom and averaged over about 0.1 eV, is highest (1.13) at −0.80 eV. It stays above half of that from −1.28 to −0.23 eV. Within 1.5 eV of the Fermi level it is lowest (0.44) at −1.45 eV."]}, "run_times": {"this_property": ["Our DFT code, r²SCAN single point with density of states (9 atoms, 490 k-points, 2,736-point k-mesh for the density of states): 47 s on 16 vCPUs (AMD EPYC)."]}}